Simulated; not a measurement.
{"formula": "C12H10Cl2N6S2Zn", "space_group": "C2/c", "property": "relaxed structure and formation energy", "method": {"name": "r²SCAN+rVV10", "program": "dft", "known_error": "On molecular and organic crystals with hydrogen in our tests, none with a Hubbard U, it put 14 formation energies 0.1 eV per atom below their measured enthalpies, and made volumes 5% too small, on average. Its competing phases and elements may have used any of our builds. Put on one zero, their energies agreed within 0.13 meV per atom in nine of ten, but about one magnetic run in fifty ended in another state."}, "notes": ["The hull is built from a list of measured and predicted phases of these elements, in the same method. Most of those were relaxed by a learned potential and then loosely by DFT, which in a few left the potential's cell as it was.", "The formation energy leaves out zero-point energy, which matters with so much hydrogen, and in our tests those of compounds rich in N–H bonds lay 0.06 to 0.19 eV per atom below their measured enthalpies.", "The cohesive energy is relative to free atoms, and not to free molecules.", "An organic compound can lie far above the hull and still keep, since its bonds change only over high barriers.", "The groups are judged by their atoms' distances, and leave out bonds to metals.", "A label such as C1 counts that element's sites, in the structure's order.", "Our list of phases has no other structure of this formula, so none was compared.", "In a crystal of molecules, the gap in r²SCAN+rVV10 was typically 35 to 45% narrower than by G₀W₀ in our tests."], "structure": {"cell": {"a": 27.252, "b": 4.584, "c": 12.326, "beta": 102.48}, "sites": [["Zn", "4e", 0, 0.0673, 0.25], ["C", "8f", 0.097, 0.0275, 0.1968], ["C", "8f", 0.0979, 0.2046, 0.1077], ["C", "8f", 0.1373, 0.0484, 0.2903], ["C", "8f", 0.1377, 0.4053, 0.1096], ["C", "8f", 0.1779, 0.2494, 0.2908], ["C", "8f", 0.1776, 0.4318, 0.1984], ["N", "8f", 0.0563, 0.1638, 0.7013], ["N", "8f", 0.1426, 0.1099, 0.8833], ["N", "8f", 0.213, 0.2375, 0.386], ["H", "8f", 0.0414, 0.2561, 0.6259], ["H", "8f", 0.067, 0.3271, 0.758], ["H", "8f", 0.0679, 0.1921, 0.0342], ["H", "8f", 0.1355, 0.4592, 0.5367], ["H", "8f", 0.2079, 0.4148, 0.6982], ["S", "8f", 0.1947, 0.0067, 0.9633], ["Cl", "8f", 0.0348, 0.3418, 0.3966]], "relaxed_in": "r²SCAN+rVV10", "before_relaxation": {"source": "a measured one from the Crystallography Open Database", "space_group": "C2/c", "cell": {"a": 27.555, "b": 4.649, "c": 12.455, "beta": 102.7}, "sites": [["Zn", "4e", 0, 0.0761, 0.25], ["C", "8f", 0.0967, 0.0309, 0.197], ["C", "8f", 0.0973, 0.2038, 0.1089], ["C", "8f", 0.1374, 0.0495, 0.2896], ["C", "8f", 0.1371, 0.4003, 0.1094], ["C", "8f", 0.1775, 0.2455, 0.2892], ["C", "8f", 0.1769, 0.4248, 0.1965], ["N", "8f", 0.0559, 0.1561, 0.7033], ["N", "8f", 0.1427, 0.1068, 0.8819], ["N", "8f", 0.2129, 0.2342, 0.3826], ["H", "8f", 0.0442, 0.236, 0.6433], ["H", "8f", 0.0642, 0.289, 0.7486], ["H", "8f", 0.0706, 0.1933, 0.0459], ["H", "8f", 0.1359, 0.4813, 0.5467], ["H", "8f", 0.2031, 0.4435, 0.6951], ["S", "8f", 0.1948, 0.0053, 0.9605], ["Cl", "8f", 0.0349, 0.3461, 0.3955]]}}, "values": {"formation_energy_eV_per_atom": -0.12, "energy_above_hull_meV_per_atom": 234, "cohesive_energy_eV_per_atom": 4.82, "band_gap_eV": 2.14, "gap_is_direct": false, "least_direct_gap_eV": 2.48, "density_g_per_cm3": 1.94, "volume_Å3_per_atom": 11.39, "magnetic_order": "none", "covalent_groups_of_non_metals_per_formula_unit": {"C6H5N3S": 2}, "dimensions_of_bonding": 0, "is_polar": false, "nearest_neighbours_Å": {"N–H": 1.02, "C–H": 1.08, "C–N": 1.34, "N–S": 1.61, "Zn–N": 2.06, "Zn–Cl": 2.24}, "neighbours": {"Zn": "2 N at 2.06 Å and 2 Cl at 2.24 Å [ZnN₂Cl₂ tetrahedron, angles 105 to 118°]", "C1, C3 and C5": "2 C at 1.37 to 1.44 Å and 1 N at 1.34 to 1.43 Å", "C2, C4 and C6": "1 H at 1.08 Å and 2 C at 1.37 to 1.42 Å (C–C–C 117 to 123°)", "N1": "2 H at 1.02 Å (108° apart), 1 C at 1.43 Å and 1 Zn at 2.06 Å (C–N–Zn 109°)", "N2 and N3": "1 C at 1.34 to 1.35 Å and 1 S at 1.61 to 1.62 Å (C–N–S 106 to 107°)", "H1 and H2": "1 N at 1.02 Å, facing 1 Cl at 2.58 to 2.75 Å (N–H···Cl 121 to 143°)", "H3, H4 and H5": "1 C at 1.08 Å", "S": "2 N at 1.61 and 1.62 Å (101° apart)", "Cl": "1 Zn at 2.24 Å"}, "lowest_mixture_of_other_formulas": [{"formula": "NH4Cl", "space_group": "P-43m", "share_of_atoms": 0.364, "formation_energy_eV_per_atom": -0.706, "structure_is_from": "the Materials Project"}, {"formula": "C", "share_of_atoms": 0.358}, {"formula": "N2", "space_group": "P4_2/mnm", "share_of_atoms": 0.097, "formation_energy_eV_per_atom": -0.047, "structure_is_from": "the Materials Project"}, {"formula": "(NH4)2S5", "space_group": "P2_1/c", "share_of_atoms": 0.091, "formation_energy_eV_per_atom": -0.3, "structure_is_from": "the Materials Project"}, {"formula": "ZnS", "space_group": "F-43m", "share_of_atoms": 0.061, "formation_energy_eV_per_atom": -0.973, "structure_is_from": "the Materials Project"}, {"formula": "C3H6N6", "space_group": "P2_1/c", "share_of_atoms": 0.03, "formation_energy_eV_per_atom": -0.23}], "energy_above_that_mixture_meV_per_atom": 234}, "measured": ["Measured at 150 K: a = 27.555 Å, b = 4.649 Å, c = 12.455 Å and β = 102.70° (Bashirov et al., RSC Advances, 2014; COD 7216996). The relaxed volume is 3.4% smaller. In the measured cell, the relaxed fractional coordinates put every atom but H within 0.05 Å of its measured place, and every H within 0.24 Å. A measured place of H is often rough, above all where it was found with X-rays, which hardly see H and put it too near the atom that it is bonded to."], "notes_on_the_results": {"notes": ["DFT reaches this structure both by itself and after a learned potential has taken the relaxation's first steps. No distortion of lower symmetry was looked for, except any that an order of spins or orbitals brings, so the crystal may be unstable against one.", "The strongest bonds, judged by their lengths, form separate ZnC₁₂N₆H₁₀S₂Cl₂ groups, and the shortest contact between those is H–Cl at 2.58 Å. Between atoms other than H it is N–S at 3.05 Å.", "The formation energy is relative to hcp Zn, graphite, N₂ molecules, H₂ molecules, orthorhombic S₈ and Cl₂ molecules.", "No moments survive from a start with parallel spins.", "The band gap is indirect, from the zone-boundary point k = (0.5, 0.5, 0) to the zone-boundary point k = (1, 0, 0). The least direct gap lies at a point near k = (1, 0.39, 0). Here k is in the reciprocal axes of the conventional cell."]}, "run_times": {"relaxation_and_ground_state": ["The learned potential PET-MAD, first guess at the structure, which DFT may not use (66 atoms): 41 s on 4 vCPUs (AMD EPYC).", "r²SCAN+rVV10 single point, 2 runs (66 atoms, 15 k-points, spin-polarised): 18 to 26 s each on 16 vCPUs (Intel Xeon).", "r²SCAN+rVV10 relaxation, 4 runs (66 atoms): from 18 s (60 k-points, 2 steps) to 43 s (15 k-points, 14 steps) on 16 vCPUs, summing to 2.3 min.", "r²SCAN+rVV10 single point with band energies, 3 runs (66 atoms, 15 k-points): from 17 s (bands at 26 k-points) to 49 s (bands at 39 k-points) on 16 vCPUs, summing to 1.7 min.", "Together these used 79 vCPU-minutes."]}}